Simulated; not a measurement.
{"formula": "La4RuSb", "space_group": "P2_1/m", "property": "electric field gradients and quadrupole couplings", "method": {"name": "r²SCAN", "program": "dft", "known_error": "These runs use the DFT code's usual PAW data, as the ground state did."}, "notes": ["The gradients are for atoms at rest. Vzz is the tensor's principal value of largest size. A coupling is the size of eQVzz/h, for the isotope's tabulated quadrupole moment Q (Stone, IAEA, INDC(NDS)-0833, 2021). A site's number counts its element's sites in the structure's order.", "Spin–orbit coupling is left out, which can move the gradients at and beside Sb. In our tests it moved some heavy elements' by next to nothing, and Bi's in Bi₂Se₃ by over half.", "At La1, La2, La3 and Ru, a coarser mesh of k-points may change the gradient by up to a quarter, or by 0.04 × 10²¹ V/m² where it is small.", "The gradients are those of the magnetic state, whose order, uneven filling of the orbitals or slight distortion can give a site a gradient or an asymmetry that the structure's symmetry forbids. Where it makes a site's atoms differ, the largest is given. An NQR line leaves out the hyperfine field of that order, which would split it."], "caution": "The crystal's structure or ground state is in some doubt; see the notes after the results.", "values": {"sites": {"La1": {"Vzz_1e21_V_per_m2": -10.9, "asymmetry": 0.72, "isotope": "139La", "quadrupole_coupling_size_MHz": 54.5, "highest_NQR_line_MHz": 11.0}, "La2": {"Vzz_1e21_V_per_m2": -4.29, "asymmetry": 0.33, "isotope": "139La", "quadrupole_coupling_size_MHz": 21.4, "highest_NQR_line_MHz": 4.53}, "La3": {"Vzz_1e21_V_per_m2": 18.1, "asymmetry": 0.8, "isotope": "139La", "quadrupole_coupling_size_MHz": 90.1, "highest_NQR_line_MHz": 18.0}, "Ru": {"Vzz_1e21_V_per_m2": 9.85, "asymmetry": 0.07, "isotope": "101Ru", "quadrupole_coupling_size_MHz": 110, "highest_NQR_line_MHz": 32.8}, "Sb": {"Vzz_1e21_V_per_m2": -4.97, "asymmetry": 0.29, "Vzz_axis": "along c", "isotope": "121Sb", "quadrupole_coupling_size_MHz": 65.3, "highest_NQR_line_MHz": 19.3}}}, "structure": {"cell": {"a": 6.474, "b": 6.997, "c": 8.53, "beta": 94.4}, "sites": [["La", "2e", 0.0786, 0.25, 0.0882], ["La", "2e", 0.8382, 0.25, 0.6043], ["La", "4f", 0.4081, 0.502, 0.7874], ["Ru", "2e", 0.683, 0.25, 0.915], ["Sb", "2e", 0.2967, 0.25, 0.4529]], "relaxed_in": "r²SCAN", "starting_structure": "a calculated one from the Alexandria database"}, "ground_state": {"method": "r²SCAN", "program": "dft", "energy_above_hull_meV_per_atom": 83, "magnetic_order": "ferromagnetic", "kind_of_order_is_decided_in_this_method": false}, "notes_on_the_results": {"notes": ["By Löwdin's projections in the DFT code, Sb's p orbital along the axis of Vzz holds 1.26 electrons, and the two across it 1.29 each on average. These counts move charge from anions to cations, so they compare only between sites with like neighbours, and to about 0.03 electron. In our tests an imbalance of under 0.2 electron followed the gradient poorly.", "The remaining notes are on the crystal's structure and ground state.", "The magnetic order is undecided, since a rougher run with opposed spins, which are slight within the atomic spheres, ended near or below parallel spins and wasn't followed up. DFT often gives a metal weak moments that the real one lacks, so this one's may not be real."]}, "run_times": {"this_property": ["r²SCAN single point with electric field gradients (12 atoms, 480 k-points, spin-polarised): 8.3 min on 16 vCPUs (Intel Xeon).", "r²SCAN single point with electric field gradients on a coarser k-mesh as a check (12 atoms, 240 k-points, spin-polarised): 4.8 min on 16 vCPUs (Intel Xeon).", "r²SCAN single point, 2 runs (12 atoms, 240 k-points, spin-polarised): 2.3 to 2.9 min each on 16 vCPUs (Intel Xeon).", "Together these used 4.9 vCPU-hours."]}}